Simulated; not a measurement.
{"formula": "Sr4LaO(BO3)3", "space_group": "Cm", "property": "Bader charges", "method": {"name": "r²SCAN, with Bader's analysis of the density", "program": "our DFT code", "known_error": "In our tests on over 100 crystals, our DFT code's and VASP's mean charges of an element differed by 0.01 e in the median, and by about 0.3 e at most, in perchlorates, where our DFT code's match a calculation with all the electrons."}, "notes": ["Sites are numbered by element in the order of the structure's list, and are given only where an element's atoms differ by 0.05 e or more.", "A Bader charge is not an oxidation state: in a salt it's usually smaller, and in an alloy it also counts how the atoms share the space.", "Our own script averages the atoms' charges, and gives any maximum of the density on a bond between two like atoms of a non-metal or metalloid to those atoms.", "The remaining notes are on the crystal's structure and ground state.", "The gap in r²SCAN is typically 20 to 30% too narrow, by our tests."], "structure": {"cell": {"a": 8.447, "b": 16.645, "c": 3.819, "beta": 101.97}, "sites": [["Sr", "4b", 0, 0.1126, 0], ["Sr", "4b", 0.117, 0.3171, 0.3282], ["La", "2a", 0.3605, 0, 0.6739], ["B", "2a", 0.7344, 0, 0.3733], ["B", "4b", 0.3092, 0.1928, 0.7549], ["O", "2a", 0.1956, 0, 0.0952], ["O", "2a", 0.5665, 0, 0.2866], ["O", "4b", 0.1587, 0.1699, 0.5666], ["O", "4b", 0.3182, 0.4281, 0.417], ["O", "4b", 0.3275, 0.264, 0.9432], ["O", "4b", 0.4427, 0.1442, 0.7507]], "relaxed_in": "r²SCAN", "starting_structure": "a calculated one from the Open Quantum Materials Database"}, "values": {"mean_charges_e": {"Sr": 1.64, "La": 2.18, "B": 2.39, "O": -1.59}, "charges_of_unlike_sites_e": {"O1": -1.43, "O2": -1.59, "O3": -1.61, "O4": -1.62, "O5": -1.62, "O6": -1.59}, "mean_basin_volumes_Å3": {"Sr": 17.0, "La": 19.3, "B": 1.7, "O": 17.0}}, "ground_state": {"method": "r²SCAN", "program": "our DFT code", "energy_above_hull_meV_per_atom": 9, "magnetic_order": "none"}, "run_times": {"this_property": ["Our DFT code, r²SCAN single point with Bader charges (18 atoms, 160 k-points): 15 s on 16 vCPUs (AMD EPYC)."]}}